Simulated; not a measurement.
{"formula": "C12H12N2O2", "space_group": "P2_1/c", "property": "spin–orbit splittings at the band edges", "method": {"name": "r²SCAN with spin–orbit coupling", "program": "dft", "known_error": "In our tests on 11 semiconductors with no atom heavier than tellurium, r²SCAN's split-off energies were typically 5% under the measured ones (in Carrier and Wei, arXiv:cond-mat/0403409), while its gaps are usually too narrow, and its spin splittings have had only one test against measurement (Sakano et al., arXiv:1205.3005)."}, "notes": ["The bands, and so the gap, were made self-consistent with spin–orbit coupling, with no atom moved.", "The crystal has an inversion, which with time reversal keeps every level twofold, so no band's spins are split.", "Coordinates of k are in the reciprocal axes of the conventional cell.", "The remaining notes are on the crystal's structure and ground state.", "In a crystal of molecules, the gap in r²SCAN+rVV10 was typically 35 to 45% narrower than by G₀W₀ in our tests."], "values": {"r²SCAN_gap_without_the_coupling_eV": 3.61, "r²SCAN_gap_with_the_coupling_eV": 3.61, "valence_top_at": "zone-boundary point k = (0.5, 0.5, 0.5)", "conduction_bottom_at": "Γ", "valence_spin_splitting_meV": 0, "valence_spin_splitting_coefficient_α_eV_Å": 0, "conduction_spin_splitting_meV": 0, "conduction_spin_splitting_coefficient_α_eV_Å": 0}, "structure": {"cell": {"a": 5.344, "b": 7.572, "c": 11.681, "beta": 89.74}, "sites": [["C", "4e", 0.0268, 0.0264, 0.2275], ["C", "4e", 0.0928, 0.002, 0.341], ["C", "4e", 0.1381, 0.0062, 0.0161], ["C", "4e", 0.1852, 0.5339, 0.641], ["C", "4e", 0.3165, 0.5831, 0.8654], ["C", "4e", 0.4624, 0.6419, 0.7747], ["H", "4e", -0.0272, 0.0505, 0.4089], ["H", "4e", 0.1452, 0.5938, 0.2938], ["H", "4e", 0.2441, 0.5914, 0.4663], ["H", "4e", 0.3685, 0.1673, 0.9368], ["H", "4e", 0.3779, 0.606, 0.9524], ["H", "4e", 0.3632, 0.2109, 0.7097], ["O", "4e", 0.2274, 0.1792, 0.9923], ["N", "4e", 0.3995, 0.6181, 0.6649]], "relaxed_in": "r²SCAN+rVV10", "starting_structure": "a measured one from the Crystallography Open Database"}, "ground_state": {"method": "r²SCAN+rVV10", "program": "dft", "energy_above_hull_meV_per_atom": 209, "magnetic_order": "none"}, "notes_on_the_results": {"notes": ["Without the coupling, neither edge is a threefold level that lies clear of the other bands, so no split-off energy is given.", "The remaining notes are on the crystal's structure and ground state.", "Its volume ends 7% smaller and its cell's b ends 7% shorter than in the measured structure from which it began. The calculation leaves out thermal and zero-point expansion."]}, "run_times": {"this_property": ["r²SCAN single point, 2 runs (56 atoms): 5 s (24 k-points) and 13 s (105 k-points) on 16 vCPUs (AMD EPYC).", "r²SCAN single point with band energies, 2 runs (56 atoms, 24 k-points): 10 s (bands at 27 k-points) and 14 s (bands at 76 k-points) on 16 vCPUs (AMD EPYC).", "r²SCAN+SOC single point with band energies (56 atoms, 24 k-points, with a search for the band edges over many further k-points): 15 s on 16 vCPUs (AMD EPYC).", "Together these used 15 vCPU-minutes."]}}